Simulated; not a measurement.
{"formula": "K2InAs2", "space_group": "C2/m", "property": "plasma frequency and Fermi velocity", "method": {"name": "r²SCAN+rVV10", "program": "The DFT code and BoltzTraP2 26.3.1", "known_error": "In our tests on 28 metals, its plasma frequencies missed the measured ones by 13% in the median and were mostly too high, most of all in the magnets Fe and FeSn, at 1.7 and 2.6 times the measured."}, "notes": ["BoltzTraP2 interpolated the bands from 4147 irreducible k-points. The sums over the Fermi surface are at 300 K, without spin–orbit coupling. The plasma frequency is Drude's, unscreened. All electrons are taken to have one mean free path λ, which isn't calculated. Correlations that make electrons heavier are left out."], "caution": "Some of these results are doubtful; see the notes after them.", "values": {"plasma_frequency_eV": 0.78, "rms_fermi_velocity_1e5_m_per_s": 1.92, "resistivity_times_mean_free_path_1e-16_ohm_m2": 190, "lowest_plasma_frequency_eV": 0.49, "highest_plasma_frequency_eV": 1.11, "resistivity_times_mean_free_path_along_best_axis_1e-16_ohm_m2": 89.0, "resistivity_times_mean_free_path_along_worst_axis_1e-16_ohm_m2": 511}, "structure": {"cell": {"a": 13.557, "b": 4.594, "c": 10.927, "beta": 119.76}, "sites": [["K", "4i", 0.0159, 0, 0.1686], ["K", "4i", 0.1673, 0, 0.5855], ["In", "4i", 0.303, 0, 0.1478], ["As", "4i", 0.3299, 0, 0.9181], ["As", "4i", 0.4933, 0, 0.612]], "relaxed_in": "r²SCAN+rVV10", "starting_structure": "a calculated one from the Alexandria database"}, "ground_state": {"method": "r²SCAN+rVV10", "program": "dft", "energy_above_hull_meV_per_atom": 58, "magnetic_order": "none"}, "notes_on_the_results": {"notes": ["The plasma frequency is 1.11 eV along b, 0.58 at 7° from the normal to the bc plane and 0.49 at 7° from c, with a root mean square of 0.78. On their own k-mesh, these sums have 0.19 states per eV and atom at the Fermi level.", "The resistivity times λ is 89.0 × 10⁻¹⁶ Ω m² along b, 387 at 12° from the normal to the bc plane and 511 at 12° from c, with a harmonic mean of 190.", "In this method it has few carriers, whose number rests on a slight overlap of the bands, so these figures are only rough.", "The remaining notes are on the crystal's structure and ground state.", "The ground state's bands, in r²SCAN+rVV10, touch or overlap only slightly, and that functional can close a real gap."]}, "run_times": {"this_property": ["r²SCAN+rVV10 single point with band energies, 10 runs (10 atoms, 160 k-points): from 7 s (bands at 73 k-points) to 74 s (bands at 2,074 k-points) on 16 vCPUs, summing to 5.0 min.", "BoltzTraP2, band interpolation and Boltzmann transport, 4 runs (10 atoms, 3 bands): from 2 s (516 irreducible k-points) to 10 s (1,411 irreducible k-points) on 4 vCPUs (AMD EPYC), summing to 18 s.", "BoltzTraP2, band interpolation and Boltzmann transport (10 atoms, 3 bands, 4,147 irreducible k-points): 55 s on 32 vCPUs (AMD EPYC).", "Together these used 1.8 vCPU-hours."]}}